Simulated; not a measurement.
{"formula": "Ag2CdSnS4", "space_group": "I-42m", "property": "spin–orbit splittings at the band edges", "method": {"name": "r²SCAN with spin–orbit coupling", "program": "dft", "known_error": "In our tests on 11 semiconductors with no atom heavier than tellurium, r²SCAN's split-off energies were typically 5% under the measured ones (in Carrier and Wei, arXiv:cond-mat/0403409), while its gaps are usually too narrow, and its spin splittings have had only one test against measurement (Sakano et al., arXiv:1205.3005)."}, "notes": ["The bands, and so the gap, were made self-consistent with spin–orbit coupling, with no atom moved.", "The remaining notes are on the crystal's structure and ground state.", "r²SCAN+rVV10 puts Cu's and Ag's filled d levels too high, so such a compound's gap is typically 0.6 to 1.1 eV too narrow, and can close."], "caution": "Some of these results are doubtful; see the notes after them.", "structure": {"cell": {"a": 5.704, "c": 11.89}, "sites": [["Ag", "4d", 0, 0.5, 0.25], ["Cd", "2a", 0, 0, 0], ["Sn", "2b", 0, 0, 0.5], ["S", "8i", 0.24, 0.24, 0.3784]], "relaxed_in": "r²SCAN+rVV10", "starting_structure": "a calculated one from the Alexandria database"}, "values": {"r²SCAN_gap_without_the_coupling_eV": 0.65, "r²SCAN_gap_with_the_coupling_eV": 0.62, "valence_top_at": "Γ", "conduction_bottom_at": "Γ", "valence_spin_splitting_meV": 1, "valence_spin_splitting_coefficient_α_eV_Å": 0.11, "conduction_spin_splitting_meV": 1, "conduction_spin_splitting_coefficient_α_eV_Å": 0.15}, "ground_state": {"method": "r²SCAN+rVV10", "program": "dft", "energy_above_hull_meV_per_atom": 14, "magnetic_order": "none"}, "notes_on_the_results": {"notes": ["r²SCAN's gap with the coupling, 0.62 eV, is well under HSE06's with spin–orbit coupling, 1.29, which can make the spin splittings many times too large.", "Without the coupling, neither edge is a threefold level that lies clear of the other bands, so no split-off energy is given.", "Spins at the valence edge: the band's two branches lie within 1 meV of each other. Near Γ they part by 2αk, with a linear coefficient α of 0.11 eV Å across [0 0 1] and next to nothing along it. The two branches carry next to no spin.", "Spins at the conduction edge: the band's two branches lie within 1 meV of each other. Near Γ they part by 2αk, with a linear coefficient α of 0.15 eV Å across [0 0 1] and next to nothing along it. The spins turn the opposite way to k as k goes round the point, in Dresselhaus's pattern. Their component along any one axis makes up at most 50% of their squared length, with each direction of k weighted by its splitting squared.", "The remaining notes are on the crystal's structure and ground state.", "Another structure of this formula, one from OQMD in space group Pc, lies 7 meV per atom below the crystal."]}, "run_times": {"this_property": ["r²SCAN single point, 2 runs (8 atoms): 7 s (75 k-points) and 9 s (200 k-points) on 4 vCPUs.", "r²SCAN single point with band energies, 2 runs (8 atoms, 147 k-points): 7 s (bands at 3 k-points) and 30 s (bands at 70 k-points) on 4 vCPUs.", "r²SCAN+SOC single point with band energies (8 atoms, 75 k-points, with a search for the band edges): 48 s on 16 vCPUs (AMD EPYC).", "Together these used 16 vCPU-minutes."]}}